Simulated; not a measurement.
{"formula": "BaBiO3", "space_group": "C2/m", "property": "refractive index and optical absorption", "method": {"name": "r²SCAN by independent particles, moved to HSE06's gap, without excitons, local fields, phonons or spin–orbit coupling", "program": "dft", "known_error": "In our tests on 54 crystals with direct gaps over 1.2 eV, it missed the refractive index measured below the gap by 3% on average, while Abbe numbers were about a quarter too high, and absorption near the edge was often only half the measured."}, "notes": ["Coordinates of k are in the reciprocal axes of the conventional cell."], "caution": "Some of these results are doubtful; see the notes after them.", "values": {"refractive_index_at_long_wavelengths": 2.72, "electronic_permittivity": 7.37, "refractive_index_at_589_nm": 1.89, "refractive_index_at_589_nm_by_polarisation": {"at 11° from c": 1.8, "nearly perpendicular to the ac plane": 1.98, "at 25° from a": 1.88}, "birefringence_at_long_wavelengths": 0.096, "birefringence_at_589_nm": 0.184, "abbe_number": null, "onset_of_direct_absorption_at_1_per_μm_eV": 1.77, "onset_above_band_gap_eV": 1.09, "onset_of_direct_absorption_at_10_per_μm_eV": 1.79, "direct_absorption_at_589_nm_per_μm": 56, "efficiency_of_an_ideal_solar_cell_0.5_μm_thick_by_direct_absorption_percent": 7.1}, "measured": ["Measured: electronic permittivity 5.7.", "Measured: electronic permittivity 5 (fit of reflectivity spectra)."], "structure": {"cell": {"a": 10.641, "b": 6.15, "c": 6.207, "beta": 125.33}, "sites": [["Ba", "4i", 0.2489, 0, 0.7425], ["Bi", "2a", 0, 0, 0], ["Bi", "2d", 0, 0.5, 0.5], ["O", "4i", 0.2606, 0, 0.1886], ["O", "8j", 0.0396, 0.2577, 0.3011]], "relaxed_in": "r²SCAN", "starting_structure": "a calculated one from the Open Quantum Materials Database"}, "ground_state": {"method": "r²SCAN", "program": "dft", "energy_above_hull_meV_per_atom": 0, "magnetic_order": "none"}, "notes_on_the_results": {"notes": ["Every transition is moved up by 0.50 eV, which makes the least direct gap 1.77 eV, as in HSE06. The band gap in HSE06 is 0.68 eV, and without phonons nothing is absorbed between the two.", "The transition across r²SCAN's least direct gap, at a point near k = (0, 0.16, 0.5), is allowed: its Kane energy 2|p|²/m is 2.56 eV, as a mean over polarisations.", "The polarisations' onsets lie close together: their spread, from where one reaches 1 per μm to where all do, is 0.05 eV.", "Up to 9 eV, the mean ε₂, smoothed, has peaks of 19 at 2.0 eV, 2.5 at 4.0 eV, 5.0 at 5.5 eV and 4.7 at 7.2 eV.", "Light of 589 nm lies above the direct gap, so the index there is the real part of a complex one, which we haven't tested and which can change fast with the wavelength. The mean index doesn't rise from 656 nm to 486, where it is 5.42 and 1.34, so it has no Abbe number.", "Sunlight (AM1.5G) offers 61.1 mA/cm² above the band gap of 0.68 eV, of which a film 500 nm thick on a mirror, with no reflection at its front, absorbs 20.4 by direct transitions. With only the radiative loss of a perfect absorber with that gap, a film's efficiency would be 7.1%. With so indirect a gap a real film also absorbs with a phonon's help, as silicon does, and could be far more efficient.", "Spin–orbit coupling, which is left out, narrows the least direct gap by 0.07 eV, and may move the onsets by as much.", "The onsets share the error of HSE06's gap. In our tests on 27 semiconductors to which it gave under 1 eV, HSE06 missed the measured gap by 0.2 eV on average.", "The remaining notes are on the crystal's structure and ground state.", "The crystal's relaxation began in space group P-1 with 10 atoms in the primitive cell, and ended within 0.03 Å of the higher symmetry of space group C2/m.", "In r²SCAN, a gap as narrow as this crystal's is often half the real one, or less."]}, "run_times": {"this_property": ["HSE06 single point with band energies (10 atoms, 108 k-points, bands at 8 k-points): 34 s on 16 vCPUs (AMD EPYC).", "r²SCAN single point with independent-particle optics, 2 runs (10 atoms, 6×6×6 k-mesh): 16 s (1 k-point for the optics, 24 empty bands) and 3.6 min (45 empty bands) on 16 vCPUs (AMD EPYC).", "Together these used 71 vCPU-minutes."]}}